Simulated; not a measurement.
{"formula": "BeCl2", "space_group": "Ibam", "property": "relaxed structure and ground state", "method": {"name": "PBE0", "program": "dft", "in_general": "The crystal is relaxed with density functional theory in a plane-wave PAW code, using PBE0, a hybrid functional with a quarter of exact exchange, with spin. DFT starts from a learned potential's guess (PET-MAD or PET-OMat) where that lies near the starting structure, and from the starting structure too where the guess goes far. A few collinear magnetic orders are tried wherever a moment survives, and the relaxation keeps the starting symmetry unless such an order lowers it. All this is at 0 K, for perfectly ordered crystals, without zero-point energy, spin–orbit coupling, a Hubbard U or long-range dispersion forces. Here r²SCAN relaxes each crystal first and searches its magnetic orders. PBE0 then relaxes it again on a coarser k-mesh, and its energy is corrected to the usual mesh by the change that r²SCAN shows between the two. In HSE06, where we tested it, that leaves an error of about 2 meV per atom in an insulator, and up to 20 in a metal. Where both functionals give a crystal no moments and a gap of over 0.15 eV, and r²SCAN shows that the coarser mesh displaces its structure, that is corrected in the same way."}, "caution": "Some of these results are doubtful; see the notes after them.", "values": {"volume_Å3_per_atom": 29.19, "density_g_per_cm3": 1.52, "formation_energy_eV_per_atom": -1.558, "band_gap_eV": 8.39, "least_direct_gap_eV": 8.48, "magnetic_order": "none"}, "structure": {"cell": {"a": 6.047, "b": 11.083, "c": 5.226}, "sites": [["Be", "4a", 0, 0, 0.25], ["Cl", "8j", 0.1807, 0.0986, 0]], "relaxed_in": "PBE0", "starting_structure": "a measured one from the Crystallography Open Database", "before_relaxation": {"space_group": "Ibam", "cell": {"a": 5.285, "b": 9.807, "c": 5.227}, "sites": [["Be", "4a", 0, 0, 0.25], ["Cl", "8j", 0.207, 0.1117, 0]]}}, "measured": ["Measured at an unlisted temperature: a = 5.285 Å, b = 9.807 Å and c = 5.227 Å (Zhurnal Neorganicheskoi Khimii 45, 1619, 2000; COD 1526848). The relaxed volume is 29.3% larger. In the measured cell, the relaxed fractional coordinates put every atom within 0.19 Å of its measured place."], "notes_on_the_results": {"notes": ["Relaxed BeCl₂: space group Ibam, 6 atoms in the primitive cell, 29.19 Å³ per atom, 1.52 g/cm³", "Neighbours: Be has 4 Cl at 2.02 Å [BeCl₄ tetrahedron, angles 100 to 115°]. Cl has 2 Be at 2.02 Å (80° apart). The shortest Be–Be distance is 2.61 Å.", "The strongest bonds, judged by their lengths, form chains, and the shortest contact between those is Cl–Cl at 4.34 Å.", "Formation energy: −1.558 eV per atom, from hcp Be (space group P6_3/mmc) and Cl₂ molecules.", "Magnetism: no moments.", "r²SCAN had relaxed the crystal to 23.70 Å³ per atom.", "Band gap (PBE0): 8.39 eV, indirect, from the zone-boundary point k = (0.5, 0.5, 0) to Γ. The least direct gap is 8.48 eV, at Γ. On this structure r²SCAN's gap is 7.04 eV, and its least direct gap is 7.13 eV. Here k is in the reciprocal axes of the conventional cell."], "on_the_method": {"caveats": ["Its layers, chains or molecules are all but unbound in this functional, so its volume probably depends on where the relaxation stopped."]}}, "run_times": {"this_calculation": ["r²SCAN single point, 3 runs (6 atoms): from 4 s (16 k-points) to 10 s (72 k-points, spin-polarised) on 4 vCPUs, summing to 21 s.", "r²SCAN relaxation, 2 runs (6 atoms): 8 s (245 k-points, 2 steps) and 9 s (72 k-points, 7 steps) on 4 vCPUs (AMD EPYC).", "PBE0 relaxation, 2 runs (6 atoms): 8 s (16 k-points, 2 steps) and 16 s (3×3×3 k-mesh, 9 steps) on 16 vCPUs (AMD EPYC).", "r²SCAN single point with band energies, 2 runs (6 atoms, 48 k-points): 5 s (bands at 17 k-points) and 7 s (bands at 81 k-points) on 4 vCPUs (AMD EPYC).", "PBE0 single point with band energies (6 atoms, 32 k-points, bands at 3 k-points): 7 s on 16 vCPUs (AMD EPYC).", "Together these used 12 vCPU-minutes."]}}